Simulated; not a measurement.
{"series": "A free film of tetragonal (P4₂/nmc) ZrO2 with (101) faces, at its crystal's own lattice, with 4 × (H2O taken up) on each face of the cell", "what_changes": "the thickness", "about": "These values are gathered from the members' own records, and the series may have further members that aren't given here. A pair of members is compared in the methods that have both. The methods disagree on it if two put it in opposite orders, each by more than any stated margin, and it's otherwise too close to tell if one is within that margin. Signs are counted likewise. A percentage is null where the mean size is within the margin. Agreement between methods doesn't show that they're right.", "quantities": [{"quantity": "the mean surface energy of its two faces, against free H2O at 0 K, in J/m²", "methods_and_checks": ["Single points, in VASP unless another code is named, on r²SCAN+rVV10 structures that the learned potential PET-MAD searched, at 0 K with static nuclei. One-shot HSE06 is HSE06's energy and levels on r²SCAN+rVV10's orbitals, without self-consistency. r²SCAN+rVV10's adsorption energies of water, with no vibrations, against 10 heats measured on oxides' powders: 39% off on average (our mark is 25%), and 10 are too large in size; the changes between them are 59% off (mark 50%), and 26 of 33 go the right way. This missed our marks. r²SCAN+rVV10's adsorption energies of water and ammonia, with no vibrations, against 6 from thermal desorption off single faces of TiO2 and MgO: 24% off on average (our mark is 25%), and 5 are too large in size; the changes between them are 40% off (mark 50%), and 6 of 6 go the right way. This met our marks. r²SCAN+rVV10's surface energies with water, against 7 measured on powders: 62% off on average (our mark is 25%), and 0 are too large in size; the changes between them are 92% off (mark 50%), and 13 of 17 go the right way. This missed our marks. A search with twice the effort, from another seed, found a lower form, by over 0.02 J/m², in 3 of 34 films with an ending or moved ions that keep their phase. The largest gain was 0.09 J/m², or 8% of their mean surface energy. The records give the forms so found, but a film with no such start may have missed as much."], "members": [{"member": "2 layers", "r²SCAN+rVV10": -0.329, "r²SCAN": -0.352, "PBEsol": -0.363, "LDA": -0.666, "one-shot HSE06": -0.209, "HSE06": -0.213}, {"member": "3 layers", "r²SCAN+rVV10": -0.305, "r²SCAN": -0.331, "PBEsol": -0.345, "LDA": -0.655, "one-shot HSE06": -0.185, "HSE06": -0.19}, {"member": "5 layers", "r²SCAN+rVV10": -0.293, "r²SCAN": -0.323, "PBEsol": -0.337, "LDA": -0.65, "one-shot HSE06": -0.175}, {"member": "8 layers", "r²SCAN+rVV10": -0.292, "r²SCAN": -0.324, "PBEsol": -0.335, "LDA": -0.642, "one-shot HSE06": -0.174}], "agreement": {"margin": 0.02, "all methods": {"on_each_member's_sign": {"agree": 4, "disagree": 0}, "on_each_pair's_order": {"agree": 1, "disagree": 0, "too_close_to_tell": 5}}, "r²SCAN against r²SCAN+rVV10": {"on_each_member's_sign": {"agree": 4, "disagree": 0}, "on_each_pair's_order": {"agree": 3, "disagree": 0, "too_close_to_tell": 3}, "mean_difference": -0.0278, "mean_absolute_difference_as_percent_of_the_mean_size": 9.1, "mean_absolute_difference_in_changes_between_members_as_percent_of_their_mean_size": 25.2}, "PBEsol against r²SCAN+rVV10": {"on_each_member's_sign": {"agree": 4, "disagree": 0}, "on_each_pair's_order": {"agree": 2, "disagree": 0, "too_close_to_tell": 4}, "mean_difference": -0.0403, "mean_absolute_difference_as_percent_of_the_mean_size": 13.2, "mean_absolute_difference_in_changes_between_members_as_percent_of_their_mean_size": 26.8}, "LDA against r²SCAN+rVV10": {"on_each_member's_sign": {"agree": 4, "disagree": 0}, "on_each_pair's_order": {"agree": 1, "disagree": 0, "too_close_to_tell": 5}, "mean_difference": -0.349, "mean_absolute_difference_as_percent_of_the_mean_size": 114.4, "mean_absolute_difference_in_changes_between_members_as_percent_of_their_mean_size": 48.8}, "one-shot HSE06 against r²SCAN+rVV10": {"on_each_member's_sign": {"agree": 4, "disagree": 0}, "on_each_pair's_order": {"agree": 3, "disagree": 0, "too_close_to_tell": 3}, "mean_difference": 0.119, "mean_absolute_difference_as_percent_of_the_mean_size": 39.0, "mean_absolute_difference_in_changes_between_members_as_percent_of_their_mean_size": 6.5}, "HSE06 against r²SCAN+rVV10": {"on_each_member's_sign": {"agree": 2, "disagree": 0}, "on_each_pair's_order": {"agree": 1, "disagree": 0}, "mean_difference": 0.116, "mean_absolute_difference_as_percent_of_the_mean_size": 36.4, "mean_absolute_difference_in_changes_between_members_as_percent_of_their_mean_size": 4.2}}}, {"quantity": "the film's energy over the compound's usual crystal, against free H2O at 0 K, in meV per cation", "methods_and_checks": ["Single points, in VASP unless another code is named, on r²SCAN+rVV10 structures that the learned potential PET-MAD searched, at 0 K with static nuclei. One-shot HSE06 is HSE06's energy and levels on r²SCAN+rVV10's orbitals, without self-consistency. r²SCAN+rVV10's adsorption energies of water, with no vibrations, against 10 heats measured on oxides' powders: 39% off on average (our mark is 25%), and 10 are too large in size; the changes between them are 59% off (mark 50%), and 26 of 33 go the right way. This missed our marks. r²SCAN+rVV10's adsorption energies of water and ammonia, with no vibrations, against 6 from thermal desorption off single faces of TiO2 and MgO: 24% off on average (our mark is 25%), and 5 are too large in size; the changes between them are 40% off (mark 50%), and 6 of 6 go the right way. This met our marks. r²SCAN+rVV10's surface energies with water, against 7 measured on powders: 62% off on average (our mark is 25%), and 0 are too large in size; the changes between them are 92% off (mark 50%), and 13 of 17 go the right way. This missed our marks. A search with twice the effort, from another seed, found a lower form, by over 0.02 J/m², in 3 of 34 films with an ending or moved ions that keep their phase. The largest gain was 0.09 J/m², or 8% of their mean surface energy. The records give the forms so found, but a film with no such start may have missed as much."], "members": [{"member": "2 layers", "r²SCAN+rVV10": -172.3, "r²SCAN": -170.1, "PBEsol": -178.6, "LDA": -418.2, "one-shot HSE06": -51.5, "HSE06": -55.8}, {"member": "3 layers", "r²SCAN+rVV10": -83.3, "r²SCAN": -77.0, "PBEsol": -84.5, "LDA": -255.2, "one-shot HSE06": 9.1, "HSE06": 5.7}, {"member": "5 layers", "r²SCAN+rVV10": -22.4, "r²SCAN": -11.8, "PBEsol": -17.1, "LDA": -129.9, "one-shot HSE06": 46.9}, {"member": "8 layers", "r²SCAN+rVV10": 9.1, "r²SCAN": 22.3, "PBEsol": 19.3, "LDA": -59.1, "one-shot HSE06": 65.7}], "agreement": {"margin": 3.0, "all methods": {"on_each_member's_sign": {"agree": 1, "disagree": 3}, "on_each_pair's_order": {"agree": 6, "disagree": 0}}, "r²SCAN against r²SCAN+rVV10": {"on_each_member's_sign": {"agree": 4, "disagree": 0}, "on_each_pair's_order": {"agree": 6, "disagree": 0}, "mean_difference": 8.08, "mean_absolute_difference_as_percent_of_the_mean_size": 11.3, "mean_absolute_difference_in_changes_between_members_as_percent_of_their_mean_size": 6.2}, "PBEsol against r²SCAN+rVV10": {"on_each_member's_sign": {"agree": 4, "disagree": 0}, "on_each_pair's_order": {"agree": 6, "disagree": 0}, "mean_difference": 2.0, "mean_absolute_difference_as_percent_of_the_mean_size": 8.0, "mean_absolute_difference_in_changes_between_members_as_percent_of_their_mean_size": 9.3}, "LDA against r²SCAN+rVV10": {"on_each_member's_sign": {"agree": 3, "disagree": 1}, "on_each_pair's_order": {"agree": 6, "disagree": 0}, "mean_difference": -148.0, "mean_absolute_difference_as_percent_of_the_mean_size": 206.7, "mean_absolute_difference_in_changes_between_members_as_percent_of_their_mean_size": 98.7}, "one-shot HSE06 against r²SCAN+rVV10": {"on_each_member's_sign": {"agree": 2, "disagree": 2}, "on_each_pair's_order": {"agree": 6, "disagree": 0}, "mean_difference": 84.8, "mean_absolute_difference_as_percent_of_the_mean_size": 118.1, "mean_absolute_difference_in_changes_between_members_as_percent_of_their_mean_size": 35.6}, "HSE06 against r²SCAN+rVV10": {"on_each_member's_sign": {"agree": 1, "disagree": 1}, "on_each_pair's_order": {"agree": 1, "disagree": 0}, "mean_difference": 103.0, "mean_absolute_difference_as_percent_of_the_mean_size": 80.4, "mean_absolute_difference_in_changes_between_members_as_percent_of_their_mean_size": 30.9}}}, {"quantity": "the film's gap, in eV", "methods_and_checks": ["Single points, in VASP unless another code is named, on r²SCAN+rVV10 structures that the learned potential PET-MAD searched, at 0 K with static nuclei. One-shot HSE06 is HSE06's energy and levels on r²SCAN+rVV10's orbitals, without self-consistency. The crystals' ionisation energies in HSE06, one-shot or self-consistent, against 9 from photoemission on oxides and GaN: 7% off on average (our mark is 10%), and 3 are too large in size; the changes between them are 71% off (mark 50%), and 24 of 27 go the right way. This missed our marks. A search with twice the effort, from another seed, found a lower form, by over 0.02 J/m², in 3 of 34 films with an ending or moved ions that keep their phase. The largest gain was 0.09 J/m², or 8% of their mean surface energy. The records give the forms so found, but a film with no such start may have missed as much. With hydrogen on the faces, the levels depend on which of several nearly tied arrangements is lowest. In 33 of our first 94 watered films with several forms, those within 0.1 eV of each other differed by over 0.5 eV in the vacuum's step, and by up to 1.9 eV, or 30% of an ionisation energy. One-shot gaps are wider than self-consistent ones by 10% in TiO2, 32% in CeO2, and within 5% of them in our other compounds that had both."], "members": [{"member": "2 layers", "r²SCAN+rVV10": 4.95, "one-shot HSE06": 5.87, "HSE06": 5.78}, {"member": "3 layers", "r²SCAN+rVV10": 4.91, "one-shot HSE06": 5.76, "HSE06": 5.67}, {"member": "5 layers", "r²SCAN+rVV10": 4.77, "one-shot HSE06": 5.72}, {"member": "8 layers", "r²SCAN+rVV10": 4.67, "one-shot HSE06": 5.68}], "agreement": {"margin": 0.05, "all methods": {"on_each_member's_sign": {"agree": 4, "disagree": 0}, "on_each_pair's_order": {"agree": 3, "disagree": 0, "too_close_to_tell": 3}}, "one-shot HSE06 against r²SCAN+rVV10": {"on_each_member's_sign": {"agree": 4, "disagree": 0}, "on_each_pair's_order": {"agree": 3, "disagree": 0, "too_close_to_tell": 3}, "mean_difference": 0.932, "mean_absolute_difference_as_percent_of_the_mean_size": 19.3, "mean_absolute_difference_in_changes_between_members_as_percent_of_their_mean_size": 52.0}, "HSE06 against r²SCAN+rVV10": {"on_each_member's_sign": {"agree": 2, "disagree": 0}, "on_each_pair's_order": {"agree": 0, "disagree": 0, "too_close_to_tell": 1}, "mean_difference": 0.795, "mean_absolute_difference_as_percent_of_the_mean_size": 16.1, "mean_absolute_difference_in_changes_between_members_as_percent_of_their_mean_size": null}}}, {"quantity": "the crystal's ionisation energy through the film's faces, as their mean, in eV", "methods_and_checks": ["Single points, in VASP unless another code is named, on r²SCAN+rVV10 structures that the learned potential PET-MAD searched, at 0 K with static nuclei. One-shot HSE06 is HSE06's energy and levels on r²SCAN+rVV10's orbitals, without self-consistency. The crystals' ionisation energies in HSE06, one-shot or self-consistent, against 9 from photoemission on oxides and GaN: 7% off on average (our mark is 10%), and 3 are too large in size; the changes between them are 71% off (mark 50%), and 24 of 27 go the right way. This missed our marks. A search with twice the effort, from another seed, found a lower form, by over 0.02 J/m², in 3 of 34 films with an ending or moved ions that keep their phase. The largest gain was 0.09 J/m², or 8% of their mean surface energy. The records give the forms so found, but a film with no such start may have missed as much. With hydrogen on the faces, the levels depend on which of several nearly tied arrangements is lowest. In 33 of our first 94 watered films with several forms, those within 0.1 eV of each other differed by over 0.5 eV in the vacuum's step, and by up to 1.9 eV, or 30% of an ionisation energy. One-shot gaps are wider than self-consistent ones by 10% in TiO2, 32% in CeO2, and within 5% of them in our other compounds that had both."], "members": [{"member": "2 layers", "r²SCAN+rVV10": 6.02, "one-shot HSE06": 6.73, "HSE06": 6.73}, {"member": "3 layers", "r²SCAN+rVV10": 5.92, "one-shot HSE06": 6.63, "HSE06": 6.62}, {"member": "5 layers", "r²SCAN+rVV10": 5.87, "one-shot HSE06": 6.59}, {"member": "8 layers", "r²SCAN+rVV10": 5.88, "one-shot HSE06": 6.6}], "agreement": {"margin": 0.05, "all methods": {"on_each_member's_sign": {"agree": 4, "disagree": 0}, "on_each_pair's_order": {"agree": 3, "disagree": 0, "too_close_to_tell": 3}}, "one-shot HSE06 against r²SCAN+rVV10": {"on_each_member's_sign": {"agree": 4, "disagree": 0}, "on_each_pair's_order": {"agree": 3, "disagree": 0, "too_close_to_tell": 3}, "mean_difference": 0.715, "mean_absolute_difference_as_percent_of_the_mean_size": 12.1, "mean_absolute_difference_in_changes_between_members_as_percent_of_their_mean_size": 8.2}, "HSE06 against r²SCAN+rVV10": {"on_each_member's_sign": {"agree": 2, "disagree": 0}, "on_each_pair's_order": {"agree": 1, "disagree": 0}, "mean_difference": 0.705, "mean_absolute_difference_as_percent_of_the_mean_size": 11.8, "mean_absolute_difference_in_changes_between_members_as_percent_of_their_mean_size": 10.0}}}, {"quantity": "the energy of the change from the bare film, against free H2O at 0 K, in eV for each (H2O taken up)", "methods_and_checks": ["Single points, in VASP unless another code is named, on r²SCAN+rVV10 structures that the learned potential PET-MAD searched, at 0 K with static nuclei. One-shot HSE06 is HSE06's energy and levels on r²SCAN+rVV10's orbitals, without self-consistency. r²SCAN+rVV10's adsorption energies of water, with no vibrations, against 10 heats measured on oxides' powders: 39% off on average (our mark is 25%), and 10 are too large in size; the changes between them are 59% off (mark 50%), and 26 of 33 go the right way. This missed our marks. r²SCAN+rVV10's adsorption energies of water and ammonia, with no vibrations, against 6 from thermal desorption off single faces of TiO2 and MgO: 24% off on average (our mark is 25%), and 5 are too large in size; the changes between them are 40% off (mark 50%), and 6 of 6 go the right way. This met our marks. r²SCAN+rVV10's surface energies with water, against 7 measured on powders: 62% off on average (our mark is 25%), and 0 are too large in size; the changes between them are 92% off (mark 50%), and 13 of 17 go the right way. This missed our marks. A search with twice the effort, from another seed, found a lower form, by over 0.02 J/m², in 3 of 34 films with an ending or moved ions that keep their phase. The largest gain was 0.09 J/m², or 8% of their mean surface energy. The records give the forms so found, but a film with no such start may have missed as much."], "members": [{"member": "2 layers", "r²SCAN+rVV10": -1.222, "r²SCAN": -1.088, "PBEsol": -1.066, "LDA": -1.44, "one-shot HSE06": -0.934, "HSE06": -0.936}, {"member": "3 layers", "r²SCAN+rVV10": -1.243, "r²SCAN": -1.106, "PBEsol": -1.083, "LDA": -1.463, "one-shot HSE06": -0.947, "HSE06": -0.949}, {"member": "5 layers", "r²SCAN+rVV10": -1.245, "r²SCAN": -1.108, "PBEsol": -1.084, "LDA": -1.463, "one-shot HSE06": -0.947}, {"member": "8 layers", "r²SCAN+rVV10": -1.245, "r²SCAN": -1.109, "PBEsol": -1.083, "LDA": -1.457, "one-shot HSE06": -0.947}], "agreement": {"margin": 0.03, "all methods": {"on_each_member's_sign": {"agree": 4, "disagree": 0}, "on_each_pair's_order": {"agree": 0, "disagree": 0, "too_close_to_tell": 6}}, "r²SCAN against r²SCAN+rVV10": {"on_each_member's_sign": {"agree": 4, "disagree": 0}, "on_each_pair's_order": {"agree": 0, "disagree": 0, "too_close_to_tell": 6}, "mean_difference": 0.136, "mean_absolute_difference_as_percent_of_the_mean_size": 11.0, "mean_absolute_difference_in_changes_between_members_as_percent_of_their_mean_size": null}, "PBEsol against r²SCAN+rVV10": {"on_each_member's_sign": {"agree": 4, "disagree": 0}, "on_each_pair's_order": {"agree": 0, "disagree": 0, "too_close_to_tell": 6}, "mean_difference": 0.16, "mean_absolute_difference_as_percent_of_the_mean_size": 12.9, "mean_absolute_difference_in_changes_between_members_as_percent_of_their_mean_size": null}, "LDA against r²SCAN+rVV10": {"on_each_member's_sign": {"agree": 4, "disagree": 0}, "on_each_pair's_order": {"agree": 0, "disagree": 0, "too_close_to_tell": 6}, "mean_difference": -0.217, "mean_absolute_difference_as_percent_of_the_mean_size": 17.5, "mean_absolute_difference_in_changes_between_members_as_percent_of_their_mean_size": null}, "one-shot HSE06 against r²SCAN+rVV10": {"on_each_member's_sign": {"agree": 4, "disagree": 0}, "on_each_pair's_order": {"agree": 0, "disagree": 0, "too_close_to_tell": 6}, "mean_difference": 0.295, "mean_absolute_difference_as_percent_of_the_mean_size": 23.8, "mean_absolute_difference_in_changes_between_members_as_percent_of_their_mean_size": null}, "HSE06 against r²SCAN+rVV10": {"on_each_member's_sign": {"agree": 2, "disagree": 0}, "on_each_pair's_order": {"agree": 0, "disagree": 0, "too_close_to_tell": 1}, "mean_difference": 0.29, "mean_absolute_difference_as_percent_of_the_mean_size": 23.5, "mean_absolute_difference_in_changes_between_members_as_percent_of_their_mean_size": null}}}, {"quantity": "the mean surface stress, in N/m", "methods_and_checks": ["Single points, in VASP unless another code is named, on r²SCAN+rVV10 structures that the learned potential PET-MAD searched, at 0 K with static nuclei. One-shot HSE06 is HSE06's energy and levels on r²SCAN+rVV10's orbitals, without self-consistency. It hasn't been checked against measurements. A search with twice the effort, from another seed, found a lower form, by over 0.02 J/m², in 3 of 34 films with an ending or moved ions that keep their phase. The largest gain was 0.09 J/m², or 8% of their mean surface energy. The records give the forms so found, but a film with no such start may have missed as much."], "members": [{"member": "2 layers", "r²SCAN+rVV10": 0.09}, {"member": "3 layers", "r²SCAN+rVV10": -0.15}, {"member": "5 layers", "r²SCAN+rVV10": -0.21}, {"member": "8 layers", "r²SCAN+rVV10": -0.01}]}]}